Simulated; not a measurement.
{"formula": "Zn2SnGeAs4", "space_group": "I-4", "property": "electric field gradients and quadrupole couplings", "method": {"name": "r²SCAN", "program": "dft", "known_error": "In our tests on 74 crystals, 83 quadrupole couplings of various elements lay typically 10% from the measured ones, and within 25% four times in five, though small ones can be far off."}, "notes": ["The gradients are for atoms at rest. Vzz is the tensor's principal value of largest size. A coupling is the size of eQVzz/h, for the isotope's tabulated quadrupole moment Q (Stone, IAEA, INDC(NDS)-0833, 2021). A site's number counts its element's sites in the structure's order.", "Spin–orbit coupling is left out, which can move the gradients at and beside Sn. In our tests it moved some heavy elements' by next to nothing, and Bi's in Bi₂Se₃ by over half."], "caution": "The crystal's structure or ground state is in some doubt; see the notes after the results.", "values": {"sites": {"Zn1": {"Vzz_1e21_V_per_m2": -0.74, "asymmetry": 0.0, "isotope": "67Zn", "quadrupole_coupling_size_MHz": 2.17, "highest_NQR_line_MHz": 0.652}, "Zn2": {"Vzz_1e21_V_per_m2": 1.22, "asymmetry": 0.0, "isotope": "67Zn", "quadrupole_coupling_size_MHz": 3.59, "highest_NQR_line_MHz": 1.08}, "Sn": {"Vzz_1e21_V_per_m2": -0.36, "asymmetry": 0.0}, "Ge": {"Vzz_1e21_V_per_m2": 0.41, "asymmetry": 0.0, "isotope": "73Ge", "quadrupole_coupling_size_MHz": 1.93, "highest_NQR_line_MHz": 0.322}, "As": {"Vzz_1e21_V_per_m2": -17.0, "asymmetry": 0.7, "Vzz_axis": "at 33° to its shortest bond (to Zn)", "isotope": "75As", "quadrupole_coupling_size_MHz": 128, "highest_NQR_line_MHz": 68.9}}}, "structure": {"cell": {"a": 5.767, "c": 11.492}, "sites": [["Zn", "2a", 0, 0, 0], ["Zn", "2c", 0, 0.5, 0.25], ["Sn", "2b", 0, 0, 0.5], ["Ge", "2d", 0, 0.5, 0.75], ["As", "8g", 0.236, 0.2392, 0.8698]], "relaxed_in": "r²SCAN", "starting_structure": "a calculated one from the Open Quantum Materials Database"}, "ground_state": {"method": "r²SCAN", "program": "dft", "energy_above_hull_meV_per_atom": 6, "magnetic_order": "none"}, "notes_on_the_results": {"notes": ["By Löwdin's projections, As's p orbital along the axis of Vzz holds 1.59 electrons, and the two across it 1.19 each on average. These counts move charge from anions to cations, so they compare only between sites with like neighbours, and to about 0.03 electron. They can explain a change of tens of percent in a gradient, but no smaller one.", "The remaining notes are on the crystal's structure and ground state.", "In r²SCAN, a gap as narrow as this crystal's is often half the real one, or less."]}, "run_times": {"this_property": ["r²SCAN single point with electric field gradients (8 atoms, 200 k-points): 9 s on 4 vCPUs (AMD EPYC).", "r²SCAN single point (8 atoms, 200 k-points): 24 s on 4 vCPUs (Intel Xeon).", "Together these used 2.2 vCPU-minutes."]}}